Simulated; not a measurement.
{"formula": "NaAgZr2F11", "space_group": "P-1", "property": "lattice thermal conductivity", "of": {"temperature_K": 600}, "method": {"name": "the phonons' Boltzmann equation with three-phonon, four-phonon and isotope scattering but none by spins, and wave-like tunnelling between branches, on forces from r²SCAN", "program": "The DFT code, phono3py 4.13 and FourPhonon 1.3, with our own scripts for the force constants", "known_error": "In our tests near 300 K, some in PBEsol, crystals that were too anharmonic for this method or had imaginary modes came out at 0.3 to 4 times the measured value."}, "notes": ["The forces are those of the ferromagnetic state that was calculated, at 0 K. Heat that the spins carry is left out, and so is their scattering of phonons. That scattering would lower the lattice's part, above all where the spins are disordered. In our test at 300 K, MnF₂, MnO and MnTe, and NiO and Fe₂O₃ with a U, came out at 0.7 to 1.4 times their measured conductivities, but Cr₂O₃ at 3.4 times.", "An element's sites are numbered in the order in which the structure lists them.", "Wavevectors q are in the reciprocal axes of the conventional cell.", "The remaining notes are on the crystal's structure and ground state.", "r²SCAN can choose the wrong magnetic order, or give one to a crystal that really has none."], "caution": "Some of these results are doubtful; see the notes after them.", "values": {"conductivity_W_per_m_K": null}, "structure": {"cell": {"a": 5.563, "b": 5.894, "c": 7.83, "alpha": 111.41, "beta": 95.78, "gamma": 105.88}, "sites": [["Na", "1a", 0, 0, 0], ["Ag", "1g", 0, 0.5, 0.5], ["Zr", "2i", 0.4906, 0.2631, 0.7695], ["F", "1f", 0.5, 0, 0.5], ["F", "2i", 0.2236, 0.9351, 0.7385], ["F", "2i", 0.2744, 0.5089, 0.3413], ["F", "2i", 0.2248, 0.8069, 0.1163], ["F", "2i", 0.2029, 0.3566, 0.6615], ["F", "2i", 0.3568, 0.3395, 0.0265]], "relaxed_in": "r²SCAN", "starting_structure": "a measured one from the Crystallography Open Database"}, "ground_state": {"method": "r²SCAN", "program": "dft", "energy_above_hull_meV_per_atom": 26, "magnetic_order": "ferromagnetic", "kind_of_order_is_decided_in_this_method": false}, "notes_on_the_results": {"notes": ["The conductivity isn't settled, since at 600 K the calculated widths of its phonons are on average 31.5% of their frequencies, counting none as over 100%, and we trust this perturbation theory only up to 8%. Without four-phonon scattering, whose calculated rates are unsure once they are so high, the mean width would be 14.7%. The fitted force constants give no imaginary phonon.", "The solution itself came to 0.90 W/(m K), as a mean over directions. That and the figures below may be far off, and count as no values. In our tests, crystals that were too anharmonic mostly came out at 0.4 to 0.9 times their measured conductivities, but CuI at 4 times. The force constants were fitted to the forces in 142 randomly displaced supercells, with Born charges found by perturbation theory with PBEsol+U, on the crystal as relaxed in that, with a U of 5 eV on Ag.", "By direction, the solution came to 0.89 W/(m K) along a, 0.86 along b and 0.99 along c, and its principal values are 0.74, 0.93 and 1.03. The lowest lies 35° from the normal to a and c.", "The heat capacity is 2.65 MJ/(m³ K). In displacements as large as classical thermal motion's, the cubic forces are 28% of the harmonic ones. The strongest bonds set that figure, which says little of a loosely held atom. Over all the modes, most of which carry little heat, the phonons' widths are on average 31.5% of their frequencies, and would be 14.7% without four-phonon scattering. Four-phonon collisions make 46% of the scattering of those that carry the heat.", "Half of the heat is carried by phonons below 52 cm⁻¹, and nine tenths below 452, in a spectrum that reaches 649 and whose widest gap runs from 324 to 362. Half is carried by free paths of over 0.51 nm, in modes that hold 2.0% of the heat capacity. Half is carried by phonons that are faster than 2.3 km/s, and half by those that live longer than 0.25 ps. These medians follow whichever modes still carry the heat, so more scattering can raise them.", "By frequency, in steps of 100 cm⁻¹ from zero, the shares of the heat are 59, 11, 12, 4, 6 and 6%, with 1% above 600. By branch, counted from the lowest at each wavevector, the first 6 carry 26, 14, 14, 2, 1 and 1%, and the other 39 together 42%.", "These are the 8 modes with the largest shares of the heat on this mesh of 567 wavevectors, each with its number of equivalent wavevectors, its frequency, speed and lifetime, and their joint share: branch 1 at q = (1/9, −1/9, 1/7), ×2, 12 cm⁻¹, 5.1 km/s, 3.0 ps, 3.8%; branch 3 at q = (1/9, −1/9, 0), ×2, 30 cm⁻¹, 5.7 km/s, 1.5 ps, 2.8%; branch 1 at q = (0, 1/9, 0), ×2, 11 cm⁻¹, 3.6 km/s, 3.1 ps, 2.2%; branch 3 at q = (0, 1/9, 0), ×2, 33 cm⁻¹, 5.2 km/s, 1.1 ps, 1.6%; branch 3 at q = (0, 0, 1/7), ×2, 38 cm⁻¹, 5.7 km/s, 0.92 ps, 1.6%; branch 3 at q = (1/9, 0, 0), ×2, 24 cm⁻¹, 3.4 km/s, 2.1 ps, 1.4%; branch 2 at q = (0, 1/9, 0), ×2, 19 cm⁻¹, 2.9 km/s, 2.9 ps, 1.3%; branch 1 at q = (0, 0, 1/7), ×2, 11 cm⁻¹, 3.2 km/s, 1.9 ps, 1.1%. The modes nearest Γ also stand for the longer waves that the mesh misses, so their shares, and those of the lowest frequencies, depend on the mesh. The four-phonon rates are sampled at random, so the lifetime and share of a mode that is scattered mostly that way can be far off.", "It would be 26% higher without four-phonon scattering, the same with one isotope of each element, and the same by relaxation times, which treat every collision as resisting the flow. Tunnelling between modes gives 77% of it, or 0.69 W/(m K), which is left out of the shares of the heat above. Our own correction for the longest sound waves, which phono3py's mesh samples poorly, gives 2% of the conductivity. In grains of 100 nm, whose walls scatter every phonon, it is 0.90 W/(m K), or 100% as much. That includes 0.69 W/(m K) of tunnelling, which was calculated again with the walls' scattering added to the modes' widths. Of the heat in those grains, tunnelling aside, half is carried below 54 cm⁻¹ and nine tenths below 454, and the lowest three branches carry 52%. With tunnelling, the conductivity within such a grain is 0.89 W/(m K) along a, 0.85 along b and 0.99 along c. Tunnelling isn't calculated again for the mean values without four-phonon scattering and with one isotope of each element, but is held at 0.69 W/(m K).", "By the fitted force constants, the lowest optical mode at Γ is 56 cm⁻¹, with 90% of its kinetic energy on F (30% on F2 and 25% on F5); and the lowest mode of the waves that double the cell, at q = (1/2, 1/2, 1/2), is 25 cm⁻¹, with 42% of its kinetic energy on F (11% on F3 and 10% on F4), 37% on Zr and 21% on Ag. Under 40 cm⁻¹ the fit can be off by tens of cm⁻¹, and can hide a weak instability. A mode can be low because its atoms are heavy, so these shares needn't show which atom is held most loosely.", "At 600 K its phonons are strongly damped. Heat then also shifts their frequencies, which is left out, and can change the value by a third or more.", "A separate calculation of its harmonic spectrum, by frozen waves, found no imaginary mode at its own wavevectors.", "The remaining notes are on the crystal's structure and ground state.", "The crystal's relaxation moved far from the starting structure.", "The magnetic order is undecided, since the lowest states are too close to rank with confidence.", "Without a U, the gap in r²SCAN of a compound with moments on an open d shell can be several times too narrow."]}, "run_times": {"this_property": ["Drawing of randomly displaced supercells: 3 s on 4 vCPUs (AMD EPYC).", "r²SCAN single point, 146 runs (spin-polarised): from 12 s (45 atoms, 6 k-points) to 54 s (75 atoms, 12 k-points) on 16 vCPUs (AMD EPYC), summing to 55 min.", "PBEsol+U single point, 4 runs (15 atoms, spin-polarised): from 11 s (24 k-points, light settings) to 20 s (48 k-points) on 4 vCPUs (AMD EPYC), summing to 60 s.", "PBEsol+U single point (15 atoms, 196 k-points, spin-polarised): 18 s on 16 vCPUs (AMD EPYC).", "PBEsol+U search for the lowest filling of the orbitals, 2 runs (15 atoms, spin-polarised, light settings): 9 s (12 k-points) and 20 s (18 k-points) on 4 vCPUs (AMD EPYC).", "PBEsol+U relaxation (15 atoms, 48 k-points, spin-polarised, 11 steps): 23 s on 16 vCPUs (AMD EPYC).", "PBEsol+U single point with band energies, 3 runs (15 atoms, 196 k-points, spin-polarised): from 18 s (bands at 44 k-points) to 24 s (bands at 157 k-points) on 16 vCPUs (AMD EPYC), summing to 62 s.", "PBEsol+U DFPT permittivity and Born charges with their ground state (15 atoms, 75 k-points, further k-points of its own for the field's response, spin-polarised): 56 s on 16 vCPUs (AMD EPYC).", "phono3py and FourPhonon, phonon Boltzmann transport with three-phonon scattering and randomly sampled four-phonon processes, after a fit of force constants to given forces (15 atoms, 567 three-phonon q-points): 8.8 min on 16 vCPUs (Intel Xeon).", "Together these used 18 vCPU-hours."]}}